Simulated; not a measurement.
{"formula": "RbKIn2Br4", "space_group": "P2/m", "property": "orbital make-up of the electronic states", "method": {"name": "r²SCAN+rVV10, with Löwdin's projections of the states", "program": "our DFT code", "known_error": "In our tests on 61 crystals, our DFT code and VASP agreed within 0.05 eV on a centre and 1 point on a share nine times in ten, but another choice of orbitals often changes a share by 10 to 60% of itself, and typically moves a centre by 0.1 eV, or by 0.3 for an early metal's d and 0.7 for a metal's p."}, "notes": ["Our DFT code projects the states on free atoms' orbitals, made orthogonal by Löwdin's method, and our own script averages over energy, so counts and shares are approximate.", "A shell's centre is the mean energy of the middle 80% of its filled states, over all its element's atoms, and its marks are the means around their 10% and 90% points. Its count includes its share of the bonds, so a formally empty shell has one too.", "Energies are from the valence-band top, and states are counted down to −17 eV. A shell may have gaps between its marks, so its centre is a mean and needn't be a level. Weight in a distant band can pull a mark far out, and the centre too.", "The shares of the highest filled and the lowest empty state are means over any states that are degenerate with them. Those within 0.3 eV can differ, since a flatter band nearby can outweigh that state.", "The rest of the states lies in shells that aren't named, such as most elements' outer s, or in no orbital, as between the atoms. Most metals' empty p shells aren't projected on, so their neighbours' counts and shares take in part of that weight.", "These states are calculated without spin–orbit coupling, which would split Br 4p, In 5p and Rb 4p.", "The remaining notes are on the crystal's structure and ground state.", "The gap of a halide in r²SCAN+rVV10 is typically 25 to 35% too narrow, by our tests."], "values": {"filled_shells": {"Rb 4p": {"electrons_per_atom": 6.0, "centre_eV": -10.13, "lower_mark_eV": -10.2, "upper_mark_eV": -10.1}, "K 3p": {"electrons_per_atom": 6.0, "centre_eV": -13.01, "lower_mark_eV": -13.1, "upper_mark_eV": -13.0}, "In 5s": {"electrons_per_atom": 1.9, "centre_eV": -2.31, "lower_mark_eV": -4.0, "upper_mark_eV": -0.1}, "In 5p": {"electrons_per_atom": 0.8, "centre_eV": null, "lower_mark_eV": null, "upper_mark_eV": -2.1}, "Br 4p": {"electrons_per_atom": 5.6, "centre_eV": -2.13, "lower_mark_eV": -3.2, "upper_mark_eV": -1.1}}, "shares_within_0.3_eV_of_the_valence_band_top_percent": {"Br 4p": 51, "In 5s": 46, "the rest": 3}, "shares_within_0.3_eV_of_the_conduction_band_bottom_percent": {"In 5p": 66, "Br 4p": 3, "the rest": 31}, "shares_of_the_highest_filled_state_percent": {"Br 4p": 51, "In 5s": 47, "the rest": 2}, "shares_of_the_lowest_empty_state_percent": {"In 5p": 63, "the rest": 36}}, "structure": {"cell": {"a": 8.153, "b": 4.69, "c": 8.132, "beta": 109.38}, "sites": [["Rb", "1a", 0, 0, 0], ["K", "1f", 0, 0.5, 0.5], ["In", "1e", 0.5, 0.5, 0], ["In", "1g", 0.5, 0, 0.5], ["Br", "2m", 0.2491, 0, 0.7439], ["Br", "2n", 0.2536, 0.5, 0.2572]], "relaxed_in": "r²SCAN+rVV10", "starting_structure": "a calculated one from the Alexandria database"}, "ground_state": {"method": "r²SCAN+rVV10", "program": "our DFT code", "energy_above_hull_meV_per_atom": 59, "magnetic_order": "none"}, "notes_on_the_results": {"notes": ["Part of In 5p lies far down, among the s bands, which pull its lower mark down to −14.3 eV, and can pull its centre too, which comes out at −3.95 eV, so neither is given as a value.", "The highest energy at which Rb 4p holds most of the states is −10.05 eV, and the next band begins 5.90 eV above that. The highest energy at which K 3p holds most of the states is −12.95 eV, and the next band begins 2.75 eV above that."]}, "run_times": {"this_property": ["Our DFT code, r²SCAN+rVV10 single point with density of states (8 atoms, 96 k-points, 768-point k-mesh for the density of states): 31 s on 16 vCPUs (Intel Xeon)."]}}